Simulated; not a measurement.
{"property": "XPS core-level shifts at a defect", "host": "α-Al₂O₃", "formula": "Al2O3", "space_group": "R-3c", "defect": "a vacancy of O next to an interstitial H", "symbol": "v_O–H_i(+1)", "charge": 1, "series": ["Core-level shifts of the host's atoms around an interstitial guest next to a vacancy of O in α-Al₂O₃"], "method": "Every value is calculated by DFT, and not measured, in the plane-wave PAW program VASP 6.6.1. The cell has 190 sites, on a lattice from r²SCAN in our DFT code, with one mean-value k-point, a cutoff of 410 eV and the PAW files Al_GW, H and O. The start is the lowest state of this charge in an earlier search of many sites, shapes and spins, in r²SCAN and HSE06. Its relaxation is in the meta-GGA r²SCAN, as a closed shell. That state's bonds, charges and core levels are used to choose at most three atoms, within 5.5 Å of the defect. On that structure, r²SCAN, the screened hybrid HSE06 and the GGA PBEsol give each one's binding energy as the difference of two total energies (ΔSCF), without and with a whole core hole. Its electron leaves the cell, the valence electrons relax, and the atoms and the other core electrons are held. The hole has no spin, and there is no spin–orbit coupling. Such an energy holds a constant of the PAW file, so only its shift is given, from a reference in the same supercell. Our own code aligns each cell with the perfect one by its far atoms' core levels, and takes out the potential of a charged defect's images, as Kumagai and Oba's point charges (Phys. Rev. B 89, 195205) in the crystal's calculated static permittivity. Bader charges are from critic2, with the smooth valence density summed in the whole density's basins, so they can differ from all-electron ones. The warm-ups start from neutral atoms' density, which in a charged cell draws a harmless warning from VASP's mixer (BRMIX).", "definitions": "A positive shift is to a higher binding energy. It's that between two peaks of one sample, with one Fermi level, in the limit of few defects. A defect that moves the Fermi level also moves all the peaks together, which isn't counted. A charged defect's own potential is counted, with no screening by free carriers or by a nearby defect of the other sign. The initial-state part is from the Kohn–Sham core level in the ground state, and the screening part is the rest, which is negative where the electrons screen the hole better than at the reference. The final state is the one that an SCF with a closed shell reached, and there are no satellites, widths or intensities. Few atoms lie beside a dilute defect, so a shift doesn't show that its peak could be seen. A small v is a vacancy.", "lab_check": "This method missed its lab check, whose mark was a mean miss of 25%. On 36 shifts of a host's atom with one or two known bonds changed, r²SCAN's mean miss was 0.63 eV, or 56% of the measured shifts' mean size (59% in HSE06 and 52% in PBEsol). Of the 34 that were measured at 0.3 eV or more, it gave 33 the right sign and 1 almost no shift, but it gave the smaller shift of Si–H in silicon the wrong sign. All are lines of O, C, Si, Ge or As, so no metal's line was checked, and none was measured at a lone defect in a bulk crystal. They are of the same bond at a surface, at an interface or in a film, where its strain, screening and charge differ. Our shift was too large in 13 of the 14 where our defect was charged (mostly O–H), and too small in 15 of the 22 where it was neutral. On 6 shifts between two forms of a guest, mostly in heavily doped or implanted samples, r²SCAN's mean miss was 2.55 eV (89%), with every sign right. Most of that miss is from two shifts in SiO₂ between forms of opposite charge, which it made about 2.5 times too large.", "known_error": "In our tests in r²SCAN, a cell about twice as large moved 35 shifts at 16 charged defects by a mean 0.02 eV (1.5% of their mean size) and at most 0.08, and 12 shifts at 6 neutral ones by a mean 0.04 eV (6%) and at most 0.15, at a deep defect in silicon. A cutoff of 600 eV with harder PAW files for the light elements moved 20 shifts by a mean 0.01 eV (0.7%). Like atoms' core levels in the perfect cells differ by up to 0.04 eV, and mostly by under 0.01, so a shift of under 0.1 eV means little. Searching 61 defects again, with three times the random moves, found a lower state at 7 of their 183 stable charges (4%).", "notes": ["The H fills the vacancy, so this is simply H on that site.", "H has no core level.", "In our tests on a few gas molecules, the frozen core of this PAW file for Al put two Al 2p shifts a mean 0.15 eV (12%) off all-electron ΔSCF's in PySCF."], "lines": [{"line": "Al 2p", "atom": "Al2", "which": "the Al whose bonds the defect changes most, or one of several such, which is on or near a site of its own, 1.9 Å from the nearest part of the defect", "neighbours_in_r²SCAN": "5 O at 1.84 to 1.95 Å and 1 H at 1.91 Å", "Bader_charge_in_r²SCAN_e": 2.49, "against": "the line of Al in the perfect crystal", "shift_eV": {"r²SCAN": 0.52, "HSE06": 0.53, "PBEsol": 0.5}, "agreement_between_methods": "The three methods agree on the sign. They span 0.03 eV, or 6% of their mean size.", "parts_in_r²SCAN_eV": {"initial_state": 0.65, "screening": -0.13}, "alignment_and_images_included_in_r²SCAN_eV": 0.3, "reference_sites_in_r²SCAN": [{"neighbours": "6 O at 1.86 to 1.97 Å", "Bader_charge_e": 2.51}]}, {"line": "O 1s", "atom": "O7", "which": "of the O at and around the defect, the one with the largest initial-state shift, which is on or near a site of its own, 2.5 Å from the nearest part of the defect", "neighbours_in_r²SCAN": "4 Al at 1.87 to 1.96 Å", "Bader_charge_in_r²SCAN_e": -1.68, "against": "the line of O in the perfect crystal", "shift_eV": {"r²SCAN": 0.59, "HSE06": 0.6, "PBEsol": 0.57}, "agreement_between_methods": "The three methods agree on the sign. They span 0.03 eV, or 5% of their mean size.", "parts_in_r²SCAN_eV": {"initial_state": 0.71, "screening": -0.12}, "alignment_and_images_included_in_r²SCAN_eV": 0.3, "reference_sites_in_r²SCAN": [{"neighbours": "4 Al at 1.86 to 1.97 Å", "Bader_charge_e": -1.67}]}], "structure_in_r²SCAN": {"shape": "One H lies on a 4-fold site of O, with 4 Al at 1.91 to 2.16 Å.", "largest_force_eV_per_Å": 0.01, "triplet_above_the_closed_shell_at_this_structure_and_k_point_eV": 7.08, "nearest_and_most_shifted_atoms": {"columns": "atom, x, y and z (Å from the defect's middle), Bader charge (e), and initial-state shift (eV; Al 2p and O 1s) from its own site in the perfect crystal, or for one of the defect's own atoms from its reference", "rows": ["H1 -0.058 0.000 0.000 -0.82 –", "Al2 -0.920 1.442 -0.910 +2.49 +0.65", "Al3 -0.920 -1.442 0.911 +2.49 +0.65", "Al4 1.596 0.008 -1.392 +2.50 +0.62", "Al5 1.597 -0.008 1.393 +2.50 +0.62", "O6 2.192 -1.225 0.008 -1.68 +0.70", "O7 2.192 1.225 -0.007 -1.68 +0.71", "O8 0.587 1.356 -2.137 -1.68 +0.64", "O9 0.587 -1.357 2.138 -1.68 +0.63", "O10 -1.586 0.119 -2.148 -1.67 +0.50", "O11 -1.586 -0.119 2.148 -1.67 +0.50", "O12 0.771 1.451 2.132 -1.67 +0.50", "O13 0.771 -1.452 -2.131 -1.67 +0.50", "O14 -2.506 -1.264 0.003 -1.67 +0.43", "O15 -2.506 1.265 -0.002 -1.67 +0.43", "O16 -0.144 2.840 -0.006 -1.67 +0.42"]}, "primitive_cell_Å": ["-4.7596 0.0000 0.0000", "2.3798 -4.1219 0.0000", "-2.3798 1.3740 4.3321"], "supercell_matrix": [[-2, -3, -1], [0, 2, -1], [3, 0, -1]], "nearest_image_Å": 12.7}, "run_times": ["r²SCAN relaxation in VASP, with core levels and a triplet's single point (190 atoms): 430 s on 16 vCPUs (AMD EPYC).", "r²SCAN relaxation of the perfect cell in VASP, with core levels and Bader charges (190 atoms): 284 s on 16 vCPUs (AMD EPYC).", "r²SCAN single point in VASP, and its Bader charges in critic2, 2 runs (190 atoms): 179 to 226 s each on 16 vCPUs (AMD EPYC).", "r²SCAN single points without a core hole and with each, in VASP, from a semilocal warm-up, 3 runs (190 atoms): 305 to 593 s each on 16 vCPUs (AMD EPYC, Intel Xeon).", "HSE06 single point without a core hole, in VASP, from a semilocal warm-up, 2 runs (190 atoms): 979 to 1,144 s each on 16 vCPUs (AMD EPYC).", "HSE06 single point with a core hole, in VASP, from a semilocal warm-up, 4 runs (190 atoms): 1,036 to 1,388 s each on 16 vCPUs (AMD EPYC, Intel Xeon).", "PBEsol single points without a core hole and with each, in VASP, from a semilocal warm-up, 3 runs (190 atoms): 177 to 314 s each on 16 vCPUs (AMD EPYC).", "PBEsol single point without a core hole, in VASP, from a semilocal warm-up (190 atoms): 63 s on 16 vCPUs (Intel Xeon)."]}